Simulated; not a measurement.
{"formula": "Hf3CoRu2", "space_group": "P4/mmm", "property": "magnetocrystalline anisotropy and orbital moments", "method": {"name": "r²SCAN with spin–orbit coupling, in the projected form, by second variation, summed by tetrahedra", "program": "dft", "known_error": "On 20 ferromagnetic metals in our tests, given their measured structures and orders, it had the measured easy direction for 16 and the anisotropy constant within a factor of two for 10, but another order can reverse its sign. r²SCAN has no unique form for spins that can tilt. On 60 random magnets with small cells, in the DFT code but with smearing, older PAW data and coarser k-meshes, the spin–orbit part in its multicollinear form, which we trust less, differed from the projected form's by a median of 21%, and had the other sign for 6. In the projected form, second variation came within 10% of self-consistent runs for 56 of the 58 of those that had both."}, "notes": ["With so heavy an element, second variation can be a third off a self-consistent result.", "The anisotropy is for 0 K, and includes the dipolar energy. We haven't tested the orbital moments against measurements.", "An element's sites are numbered as they come in the structure.", "The remaining notes are on the crystal's structure and ground state.", "r²SCAN puts the magnetic metals Cr, Fe and Co too low in energy beside many of their compounds, so one that has been made can seem unstable, most of all where that element is among its competing phases.", "r²SCAN can give a metal moments that are too large, or that the real one lacks, and can choose the wrong order."], "structure": {"cell": {"a": 3.207, "c": 9.673}, "sites": [["Hf", "1a", 0, 0, 0], ["Hf", "2g", 0, 0, 0.3368], ["Co", "1d", 0.5, 0.5, 0.5], ["Ru", "2h", 0.5, 0.5, 0.1679]], "relaxed_in": "r²SCAN", "starting_structure": "a calculated one from the Alexandria database"}, "values": {"anisotropy_constant_MJ_per_m3": 0.58, "anisotropy_energy_meV_per_magnetic_atom": 0.36, "easy_axis": "c", "direction_is_clear_of_the_k_point_error": true, "spin_magnetisation_T": 0.13, "orbital_moments_μB": {"spins along c": {"Hf1": -0.002, "Hf2": -0.006, "Co": 0.068, "Ru": -0.001}, "spins along a": {"Hf1": -0.002, "Hf2": -0.006, "Co": 0.065, "Ru": 0.005}}}, "ground_state": {"method": "r²SCAN", "program": "dft", "energy_above_hull_meV_per_atom": 17, "magnetic_order": "ferromagnetic"}, "notes_on_the_results": {"notes": ["Spin–orbit coupling is added to the collinear state by second variation. In r²SCAN the spin moments within atomic spheres are Hf2 −0.08, Co 1.49, Ru 0.06 μB.", "The easy axis is c. Spins at right angles to it, along a, cost 0.358 meV per magnetic atom more, so K = 0.58 MJ/m³, to within about 0.08 from the k-points and how they are summed.", "In meV per magnetic atom, the energy along a less that along c is made of +0.397 from spin–orbit coupling in second variation with smearing, −0.028 from removing the smearing and −0.011 from the dipolar fields between the atoms (without a sample's shape). Half the change in each element's spin–orbit energy is Hf +0.423, Co −0.026, Ru −0.024. That splits what two elements cause together equally between them, and would add up to the first part if second order were exact.", "Orbital moments are means over a site's atoms, projected on orthogonalised (Löwdin) atomic orbitals, in second variation, and positive where parallel to the atom's spin.", "The anisotropy field 2|K|/M would be 11.1 T and the hardness 6.49, but no field, magnetic hardness or energy product is given as a value where μ₀M is under 0.2 T.", "The dipolar part is summed over the spin density of the run without spin–orbit coupling. It leaves out each atom's field on itself, taking an atom to be all the points that lie nearest to it.", "In its projected form, r²SCAN sees the spin density only along the direction that is being tested, so a tilt of the spins away from that direction has no exchange field.", "The finest k-mesh has 11,664 points. The directions' energies are summed on it by tetrahedra, which have no smearing but converge more slowly with the k-mesh. The density, the spin and orbital moments and the elements' shares have a Gaussian smearing of 0.1 eV. The PAW data and the cutoff, of 561 eV, are the defaults of the DFT code."]}, "run_times": {"this_property": ["r²SCAN single point (6 atoms, 432 k-points, spin-polarised): 21 s on 4 vCPUs (Intel Xeon).", "NumPy and SciPy, dipolar sum over the spin density: 3 s on 4 vCPUs (Intel Xeon).", "r²SCAN single point with force-theorem magnetic anisotropy, continued from the converged state, 2 runs (6 atoms, 432 k-points, spin-polarised): 2.8 min (3,456-point k-mesh for the non-self-consistent bands) and 5.3 min (11,664-point k-mesh for the non-self-consistent bands) on 4 vCPUs (Intel Xeon).", "Together these used 34 vCPU-minutes."]}}